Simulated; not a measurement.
{"formula": "CmIn", "space_group": "P4/mmm", "property": "plasma frequency and Fermi velocity", "method": {"name": "r²SCAN", "program": "The DFT code and BoltzTraP2 26.3.1", "known_error": "In our tests on 28 metals, its plasma frequencies missed the measured ones by 13% in the median and were mostly too high, most of all in the magnets Fe and FeSn, at 1.7 and 2.6 times the measured."}, "notes": ["BoltzTraP2 interpolated the bands from 440 irreducible k-points. The sums over the Fermi surface are at 300 K, without spin–orbit coupling. The plasma frequency is Drude's, unscreened. All electrons are taken to have one mean free path λ, which isn't calculated. Correlations that make electrons heavier are left out.", "In reality an actinide's 5f bands are much changed by spin–orbit coupling and by correlation, which are left out, so these figures are only a rough guide wherever those bands reach the Fermi level.", "These are the figures of the magnetic order that is given, and can change much with that order.", "The remaining notes are on the crystal's structure and ground state.", "Nearly all the compounds of Cm from which the hull is built are copies of like elements' compounds, so a missing competing phase is likelier than usual.", "r²SCAN can choose the wrong magnetic order in a metal."], "structure": {"cell": {"a": 3.443, "c": 4.607}, "sites": [["Cm", "1a", 0, 0, 0], ["In", "1d", 0.5, 0.5, 0.5]], "relaxed_in": "r²SCAN", "starting_structure": "a calculated one, made by putting other elements into a structure from the Materials Project or the Crystallography Open Database, with its cell estimated from like compounds, by learned potentials and a fit to DFT's volumes"}, "values": {"plasma_frequency_eV": 4.0, "rms_fermi_velocity_1e5_m_per_s": 4.86, "resistivity_times_mean_free_path_1e-16_ohm_m2": 17.8, "lowest_plasma_frequency_eV": 1.95, "highest_plasma_frequency_eV": 4.71, "resistivity_times_mean_free_path_along_best_axis_1e-16_ohm_m2": 13.2, "resistivity_times_mean_free_path_along_worst_axis_1e-16_ohm_m2": 57.5}, "ground_state": {"method": "r²SCAN", "program": "dft", "energy_above_hull_meV_per_atom": 0, "magnetic_order": "antiferromagnetic"}, "notes_on_the_results": {"notes": ["The plasma frequency is 4.71 eV in the ab plane and 1.95 along c, with a root mean square of 4.00. On their own k-mesh, these sums have 0.71 states per eV and atom at the Fermi level.", "The resistivity times λ is 13.2 × 10⁻¹⁶ Ω m² in the ab plane and 57.5 along c, with a harmonic mean of 17.8."]}, "run_times": {"this_property": ["r²SCAN single point with band energies, 5 runs (4 atoms, 1,960 k-points, spin-polarised): from 11 s (bands at 192 k-points) to 79 s (bands at 320 k-points) on 16 vCPUs, summing to 2.7 min.", "BoltzTraP2, band interpolation and Boltzmann transport, 3 runs (4 atoms, 8 bands): from 9 s (84 irreducible k-points) to 10 s (440 irreducible k-points) on 4 vCPUs (AMD EPYC), summing to 29 s.", "Together these used 46 vCPU-minutes."]}}